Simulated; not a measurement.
{"formula": "ScAu4", "space_group": "I4/m", "property": "surface energy and work function", "of": {"face": "(1 0 1)", "termination": "Au, with Au at 0.67 Å and Sc at 1.37 Å beneath it as cut"}, "method": {"name": "r²SCAN on a slab", "program": "dft", "known_error": "In our r²SCAN tests, work functions were 0.2 eV too low on average and up to 0.7 (37 faces of 16 crystals), and five elements' mean surface energies within 21% of measurement; compounds' are untested."}, "notes": ["The surface stress is rough: in our test on one face of a metal, it went from 0.8 to 1.9 N/m with the mesh and the thickness.", "The cut breaks 35.1 Au–Au (2.88 to 3.01 Å) and 15.6 Sc–Au (2.90 Å) bonds per nm², for the two new faces together.", "The slab is bare and stoichiometric. A learned potential (PET-OMat) chose its cut and starting positions, from which r²SCAN relaxed it. A reconstruction may have been missed, and no other thickness was tried.", "The values leave out spin–orbit coupling."], "structure": {"cell": {"a": 6.611, "c": 4.051}, "sites": [["Sc", "2a", 0, 0, 0], ["Au", "8h", 0.203, 0.3976, 0]], "relaxed_in": "r²SCAN", "starting_structure": "a calculated one from the Materials Project", "slab": {"atoms": 25, "thickness_A": 17.3, "surface_cell": {"a": 5.09, "b": 5.09, "gamma": 80.9}}}, "values": {"surface_energy_J_per_m2": 1.47, "work_function_eV": 4.81, "tensile_surface_stress_averaged_over_directions_N_per_m": 1.6, "outer_atoms_move_out_from_slab_middle_A": {"Au": -0.08}}, "ground_state": {"method": "r²SCAN", "program": "dft", "energy_above_hull_meV_per_atom": 0, "magnetic_order": "none"}, "run_times": {"this_property": ["The learned potential PET-OMat, first guess at the structure, which DFT may not use (5 atoms): 8 s on 4 vCPUs (AMD EPYC).", "The learned potential PET-OMat, screening and relaxations of candidate slabs, 3 runs (at most 112 atoms): from 26 s (1 face) to 86 s (15 faces) on 16 vCPUs (AMD EPYC), summing to 2.4 min.", "r²SCAN relaxation in a fixed cell, 3 runs (cell with vacuum, 4 steps): from 17 s (15 atoms, 81 k-points) to 60 s (25 atoms, 64 k-points) on 16 vCPUs (AMD EPYC), summing to 2.0 min.", "r²SCAN single point, 4 runs: from 9 s (5 atoms, 14×14×14 k-mesh) to 75 s (25 atoms, 121 k-points, cell with vacuum) on 16 vCPUs (AMD EPYC), summing to 2.9 min.", "r²SCAN single point, 2 runs (5 atoms): 74 s (2,299 k-points) and 83 s (2,464 k-points) on 4 vCPUs (AMD EPYC).", "Together these used 2.1 vCPU-hours.", "These runs were for 3 cuts of its faces together."]}}